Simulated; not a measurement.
{"formula": "AgCuF4", "space_group": "I4/mcm", "property": "Bader charges", "method": {"name": "r²SCAN+U (U = 3 eV on Cu), with Bader's analysis of the density", "program": "our DFT code", "known_error": "In our tests on over 100 crystals, our DFT code's and VASP's mean charges of an element differed by 0.01 e in the median, and by about 0.3 e at most, in perchlorates, where our DFT code's match a calculation with all the electrons."}, "notes": ["A Bader charge is not an oxidation state: in a salt it's usually smaller, and in an alloy it also counts how the atoms share the space.", "Our own script averages the atoms' charges, and gives any maximum of the density on a bond between two like atoms of a non-metal or metalloid to those atoms.", "Electrons between the atoms, as in an electride, count as an atom's unless the density has a maximum there.", "The remaining notes are on the crystal's structure and ground state.", "r²SCAN+U can choose the wrong magnetic order, or give one to a crystal that really has none."], "caution": "The crystal's structure or ground state is in some doubt; see the notes after the results.", "structure": {"cell": {"a": 5.32, "c": 10.309}, "sites": [["Ag", "4a", 0, 0, 0.25], ["Cu", "4d", 0, 0.5, 0], ["F", "16l", 0.1808, 0.6808, 0.1253]], "relaxed_in": "r²SCAN+U (U = 3 eV on Cu)", "starting_structure": "a calculated one from the Open Quantum Materials Database"}, "values": {"mean_charges_e": {"Ag": 1.25, "Cu": 1.44, "F": -0.67}, "mean_basin_volumes_Å3": {"Ag": 14.3, "Cu": 9.7, "F": 12.2}}, "ground_state": {"method": "r²SCAN+U", "program": "our DFT code", "energy_above_hull_meV_per_atom": 93, "magnetic_order": "ferrimagnetic", "kind_of_order_is_decided_in_this_method": false}, "notes_on_the_results": {"notes": ["The remaining notes are on the crystal's structure and ground state.", "The magnetic order is undecided, since the lowest states are too close to rank with confidence.", "The crystal comes out as a metal with its U, which suits insulators: a U favours moments, and an order of charges or orbitals that would open a gap can be missed."]}, "run_times": {"this_property": ["Our DFT code, r²SCAN+U single point with Bader charges (12 atoms, 600 k-points, spin-polarised): 19 s on 16 vCPUs (AMD EPYC)."]}}